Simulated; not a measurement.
{"material": "amorphous SiO₂/largely crystalline HfO₂ with an oxide layer of 50% Be and 50% Zr", "family": "dipole layers between amorphous silica and largely crystalline hafnia", "design": {"dopant": "Zr", "codopant": "Be", "share": 50}, "added_cations_1e14_per_cm2": {"Be": 3.63, "Zr": 3.63}, "method": "Learned potentials made this structure. NEP89 quenched the two films, and PET-MAD relaxed them, and then, with every mass set to 25 u, melted the middle of the stack at 5000 K, held it at 3200 K for 4.5 ps, cooled it to 1400 K in 9 ps and then to 100 K, and relaxed it. r²SCAN at 500 eV (PAW, Γ point, dipole correction) then relaxed it for up to 12 steps, towards 0.12 eV/Å. Atoms tagged 0 stayed where the potentials put them, and those tagged 2 moved as one body. The undoped stacks' and crystalline oxides' values were calculated beforehand in the DFT code, with the same PAW files. A threshold shift is the vacuum step of a blank, which is the same stack with a layer of HfO₂, less this stack's.", "check_against_measurements": "This method missed its check: for six elements, differences between mean shifts were 0.32 V off, where 0.25 was allowed and predicting no change gives 0.44. That supports a large change's direction, and not its size. The other quantities are unchecked. No measured shift was compared for Be. No measured shift was compared for Zr.", "limits": "There is no silicon channel, gate metal or fixed charge, and the layer was put at the interface by hand. The potentials have no explicit long-range electrostatics. PET-MAD's energies favour large dipoles more than r²SCAN's do, so it probably exaggerates differences between layers. The slab's free faces can set its gap. The melt's height is fixed by an assumed volume for each oxide, which the added thickness mostly repeats.", "note": "This is one small glass. Its step scatters from glass to glass by 0.6 to 1.2 V, depending on the layer, so only the mean of many is a prediction. A state's shares are as the DFT code divides it among the atoms, and another division would give other shares.", "zero_of_the_shifts": "The blank only adds HfO₂ to HfO₂, which should shift nothing, yet its vacuum step lies 0.26 ± 0.05 V from that of the stack with no layer, for an unknown cause. So the zero of these shifts is unsure by about that much, and those from the blank were mostly more negative than the measured ones.", "threshold_shift_of_all_cells_V": {"mean": 0.034, "standard_error": 0.067, "cells": 128, "mean_from_the_stack_with_no_layer": 0.299}, "r2SCAN": {"vacuum_step_hafnia_less_silica_eV": -1.193, "slab_gap_eV": 4.278, "highest_filled_state_shares": {"O": 0.95, "Si": 0.0, "Hf": 0.05, "Be": 0.0, "Zr": 0.0}, "lowest_empty_state_shares": {"O": 0.35, "Si": 0.02, "Hf": 0.02, "Be": 0.02, "Zr": 0.59}, "threshold_shift_V": -0.19, "largest_force_left_eV_per_angstrom": 0.098, "dopants": {"Be": {"effective_coordination_number": 3.29, "oxygen_bond_angstrom": 1.583, "share_of_its_oxygens_on_Si": 0.58, "share_of_its_oxygens_on_Hf": 0.25}, "Zr": {"effective_coordination_number": 4.61, "oxygen_bond_angstrom": 2.04, "share_of_its_oxygens_on_Si": 0.41, "share_of_its_oxygens_on_Hf": 0.47}}, "Si_O_Si_bridges": 42, "oxygens_on_one_Si": 12, "O_O_bonds": 0}, "structure_from_the_learned_potentials": {"cell_angstrom": [10.5, 10.5, 28.0], "elements": "O O O O O O O O Si O Si O O O Si O Si O O Si O Si O O Si Si Si O O O Si O O O Si O Si O O O Si O O O O O O O O Si Si Si Si O Si O O O O Si O O Si O Si O Si O O O Si Si Hf O O Hf Hf O O O O Hf O O O O O Hf O Hf O O O O Hf O O Hf O Hf O Hf O O O O O O Hf O O O O Hf Hf Hf O Hf O O Hf O O O Hf O Hf O O O Hf Hf O O Hf O Hf O O O Hf O Hf O Be O O O Zr Zr O O O O O O O Be Zr Be Be Zr O O", "tags": "00101010110110110010100000011110010101010110100010100010111100111010101121212222121221211112112121121212221122221211212211212212212211211112121111111111111111111111", "positions_angstrom": [[5.346, 7.885, 5.454], [6.791, 5.822, 5.855], [8.011, 7.728, 11.739], [0.037, 2.566, 6.67], [9.791, 6.615, 15.93], [3.437, 4.273, 8.089], [9.267, 2.304, 16.753], [1.665, 0.792, 5.702], [6.435, 7.585, 11.445], [0.154, 3.558, 12.039], [1.586, 2.216, 6.464], [7.3, 4.902, 9.921], [1.509, 9.805, 10.098], [2.336, 8.826, 7.201], [7.832, 0.651, 9.498], [1.728, 3.329, 9.923], [7.77, 0.373, 6.303], [4.191, 5.452, 5.831], [6.052, 6.079, 11.927], [1.474, 7.513, 7.677], [7.014, 2.038, 9.957], [8.383, 5.905, 6.124], [7.542, 0.557, 7.899], [5.347, 9.317, 7.651], [9.937, 8.491, 5.914], [5.214, 8.133, 8.765], [2.143, 9.734, 5.84], [1.438, 5.58, 11.163], [5.654, 8.808, 12.255], [3.904, 8.55, 9.676], [0.22, 10.456, 10.878], [5.153, 6.782, 7.85], [8.458, 3.424, 7.99], [1.162, 3.99, 14.823], [2.932, 2.97, 8.904], [6.998, 10.053, 10.282], [5.375, 6.476, 6.253], [9.013, 8.354, 14.03], [8.534, 5.994, 7.75], [2.394, 7.835, 11.764], [9.028, 3.075, 6.492], [9.412, 2.148, 13.638], [9.924, 4.728, 9.702], [8.937, 9.77, 6.004], [0.398, 6.706, 13.319], [9.098, 7.178, 5.378], [3.725, 9.862, 5.399], [1.899, 6.135, 6.897], [9.464, 0.604, 9.964], [8.52, 4.809, 8.86], [10.221, 7.44, 14.598], [2.922, 4.879, 6.658], [5.168, 9.394, 6.022], [10.449, 7.977, 7.369], [8.782, 8.882, 12.528], [0.84, 8.941, 5.135], [6.282, 7.668, 9.851], [0.858, 0.965, 11.982], [10.132, 9.202, 11.729], [0.644, 4.283, 10.672], [6.382, 10.398, 5.589], [2.355, 1.893, 7.851], [2.385, 8.42, 10.225], [4.241, 2.339, 9.688], [6.83, 4.715, 11.477], [8.192, 1.866, 5.795], [5.547, 2.186, 10.638], [2.261, 3.598, 5.867], [1.676, 7.33, 9.25], [8.988, 4.465, 5.64], [1.748, 6.488, 12.44], [2.7, 4.441, 14.455], [3.892, 2.58, 22.439], [1.64, 9.716, 17.117], [2.604, 4.333, 22.809], [5.514, 8.02, 17.315], [1.227, 4.332, 21.34], [0.105, 9.582, 21.043], [7.885, 6.075, 20.849], [7.879, 9.577, 20.848], [6.793, 4.25, 19.261], [3.889, 9.58, 22.44], [6.29, 5.993, 17.259], [5.358, 6.081, 21.042], [5.043, 7.83, 22.861], [7.095, 1.795, 13.821], [2.631, 9.58, 20.857], [5.133, 4.236, 16.86], [3.981, 0.863, 19.08], [10.486, 4.43, 16.591], [9.112, 4.526, 18.167], [7.849, 7.829, 22.801], [6.735, 0.924, 19.173], [2.764, 9.546, 14.265], [1.226, 7.833, 21.341], [9.6, 9.651, 17.204], [2.598, 0.83, 22.811], [2.876, 9.604, 18.706], [1.242, 5.986, 17.286], [3.895, 6.08, 22.437], [9.262, 0.936, 18.907], [6.478, 4.332, 21.334], [1.234, 2.772, 17.306], [10.29, 7.833, 22.865], [5.045, 4.331, 22.862], [2.601, 7.833, 22.813], [3.606, 4.819, 15.718], [1.531, 4.3, 19.333], [9.138, 9.58, 22.432], [2.635, 6.084, 20.856], [0.107, 2.582, 21.043], [5.354, 9.582, 21.044], [3.878, 7.598, 18.452], [9.14, 2.581, 22.433], [5.375, 0.863, 17.626], [0.241, 0.897, 17.388], [5.041, 0.832, 22.864], [2.73, 2.669, 18.69], [7.848, 0.833, 22.797], [10.288, 0.831, 22.861], [0.266, 7.938, 17.34], [6.785, 9.694, 17.244], [7.851, 4.334, 22.81], [6.689, 7.865, 19.155], [6.471, 0.832, 21.332], [7.881, 2.589, 20.849], [8.185, 9.581, 18.675], [0.11, 6.083, 21.048], [10.292, 4.33, 22.863], [1.472, 0.838, 19.109], [1.224, 0.832, 21.339], [9.139, 6.079, 22.435], [9.03, 4.412, 15.191], [9.128, 7.587, 18.542], [6.474, 7.832, 21.331], [1.426, 7.922, 19.144], [2.578, 6.006, 18.782], [4.985, 0.637, 14.794], [6.73, 2.624, 17.13], [2.633, 2.578, 20.858], [7.759, 6.012, 18.726], [5.355, 2.582, 21.044], [8.109, 2.634, 18.686], [5.882, 3.666, 14.962], [1.616, 9.762, 15.296], [4.145, 2.421, 17.115], [5.37, 1.04, 11.827], [3.92, 4.528, 18.494], [7.884, 2.924, 15.318], [5.141, 2.25, 13.704], [2.782, 5.7, 13.42], [8.021, 4.233, 12.409], [0.776, 8.414, 15.324], [5.637, 3.538, 11.602], [3.109, 2.994, 13.682], [4.285, 9.717, 17.216], [0.894, 0.772, 15.183], [8.284, 1.109, 13.257], [1.022, 2.012, 13.646], [9.279, 3.489, 12.686], [6.408, 10.218, 11.687], [4.6, 9.262, 14.138], [5.204, 7.903, 15.363], [7.905, 10.264, 12.65]]}, "structure_after_r2SCAN": {"cell_angstrom": [10.5, 10.5, 28.0], "elements": "O O O O O O O O Si O Si O O O Si O Si O O Si O Si O O Si Si Si O O O Si O O O Si O Si O O O Si O O O O O O O O Si Si Si Si O Si O O O O Si O O Si O Si O Si O O O Si Si Hf O O Hf Hf O O O O Hf O O O O O Hf O Hf O O O O Hf O O Hf O Hf O Hf O O O O O O Hf O O O O Hf Hf Hf O Hf O O Hf O O O Hf O Hf O O O Hf Hf O O Hf O Hf O O O Hf O Hf O Be O O O Zr Zr O O O O O O O Be Zr Be Be Zr O O", "tags": "00101010110110110010100000011110010101010110100010100010111100111010101121212222121221211112112121121212221122221211212211212212212211211112121111111111111111111111", "positions_angstrom": [[5.346, 7.885, 5.454], [6.791, 5.822, 5.855], [8.001, 7.819, 11.732], [0.037, 2.566, 6.67], [9.786, 6.791, 15.761], [3.437, 4.273, 8.089], [9.272, 2.516, 16.526], [1.665, 0.792, 5.702], [6.426, 7.654, 11.455], [0.206, 3.714, 12.033], [1.586, 2.216, 6.464], [7.298, 4.931, 9.907], [1.513, 9.901, 9.983], [2.336, 8.826, 7.201], [7.829, 0.698, 9.479], [1.723, 3.343, 9.908], [7.77, 0.373, 6.303], [4.191, 5.452, 5.831], [6.054, 6.142, 11.922], [1.474, 7.513, 7.677], [7.008, 2.08, 9.941], [8.383, 5.905, 6.124], [7.542, 0.557, 7.899], [5.347, 9.317, 7.651], [9.937, 8.491, 5.914], [5.214, 8.133, 8.765], [2.143, 9.734, 5.84], [1.507, 5.657, 11.047], [5.667, 8.906, 12.237], [3.907, 8.595, 9.652], [0.23, 10.552, 10.771], [5.153, 6.782, 7.85], [8.458, 3.424, 7.99], [1.24, 4.136, 14.672], [2.932, 2.97, 8.904], [6.997, 10.097, 10.256], [5.375, 6.476, 6.253], [9.053, 8.55, 13.947], [8.534, 5.994, 7.75], [2.347, 7.982, 11.707], [9.028, 3.075, 6.492], [9.448, 2.275, 13.537], [9.933, 4.759, 9.678], [8.937, 9.77, 6.004], [0.35, 6.783, 13.144], [9.098, 7.178, 5.378], [3.725, 9.862, 5.399], [1.899, 6.135, 6.897], [9.463, 0.698, 9.89], [8.52, 4.809, 8.86], [10.251, 7.58, 14.42], [2.922, 4.879, 6.658], [5.168, 9.394, 6.022], [10.449, 7.977, 7.369], [8.784, 9.018, 12.438], [0.84, 8.941, 5.135], [6.279, 7.699, 9.858], [0.875, 1.078, 11.848], [10.122, 9.304, 11.608], [0.679, 4.358, 10.626], [6.382, 10.398, 5.589], [2.355, 1.893, 7.851], [2.378, 8.519, 10.163], [4.232, 2.356, 9.692], [6.832, 4.786, 11.464], [8.192, 1.866, 5.795], [5.546, 2.227, 10.626], [2.261, 3.598, 5.867], [1.671, 7.385, 9.244], [8.988, 4.465, 5.64], [1.741, 6.599, 12.318], [2.761, 4.604, 14.312], [3.911, 2.792, 22.141], [1.658, 9.904, 16.863], [2.622, 4.545, 22.511], [5.544, 8.185, 17.074], [1.245, 4.544, 21.041], [0.123, 9.794, 20.744], [7.903, 6.287, 20.55], [7.897, 9.789, 20.55], [6.79, 4.458, 18.943], [3.907, 9.792, 22.141], [6.363, 6.213, 16.979], [5.376, 6.293, 20.743], [5.062, 8.042, 22.562], [7.117, 1.98, 13.63], [2.649, 9.792, 20.558], [5.227, 4.435, 16.691], [4.006, 1.048, 18.723], [10.557, 4.638, 16.373], [9.13, 4.732, 17.895], [7.867, 8.041, 22.502], [6.746, 1.117, 18.83], [2.833, 9.926, 14.115], [1.244, 8.045, 21.042], [9.624, 9.844, 16.949], [2.616, 1.042, 22.512], [2.919, 9.8, 18.424], [1.31, 6.195, 16.995], [3.913, 6.292, 22.139], [9.275, 1.131, 18.66], [6.496, 4.543, 21.036], [1.263, 2.95, 17.057], [10.308, 8.045, 22.566], [5.063, 4.542, 22.563], [2.619, 8.045, 22.514], [3.682, 5.009, 15.552], [1.547, 4.515, 19.028], [9.156, 9.792, 22.133], [2.653, 6.296, 20.557], [0.125, 2.794, 20.745], [5.372, 9.794, 20.746], [3.924, 7.8, 18.228], [9.158, 2.793, 22.134], [5.385, 1.041, 17.227], [0.245, 1.098, 17.154], [5.059, 1.043, 22.565], [2.77, 2.863, 18.405], [7.866, 1.045, 22.498], [10.306, 1.043, 22.562], [0.296, 8.137, 17.116], [6.813, 9.841, 16.932], [7.869, 4.545, 22.511], [6.717, 8.072, 18.878], [6.489, 1.044, 21.033], [7.9, 2.801, 20.55], [8.186, 9.792, 18.389], [0.128, 6.295, 20.75], [10.31, 4.541, 22.564], [1.499, 1.033, 18.842], [1.242, 1.044, 21.04], [9.157, 6.291, 22.136], [9.196, 4.58, 14.838], [9.161, 7.8, 18.31], [6.492, 8.044, 21.032], [1.457, 8.113, 18.868], [2.628, 6.199, 18.5], [5.158, 0.87, 14.889], [6.751, 2.84, 16.842], [2.651, 2.79, 20.559], [7.814, 6.222, 18.447], [5.373, 2.794, 20.745], [8.111, 2.818, 18.404], [5.942, 3.912, 14.733], [1.63, 9.942, 15.12], [4.171, 2.65, 16.839], [5.351, 1.094, 11.819], [3.974, 4.723, 18.277], [7.944, 3.168, 15.055], [5.165, 2.43, 13.65], [2.801, 5.869, 13.296], [8.032, 4.339, 12.396], [0.883, 8.524, 15.076], [5.649, 3.595, 11.572], [3.162, 3.156, 13.533], [4.298, 9.862, 16.898], [0.85, 0.921, 15.013], [8.317, 1.254, 13.143], [1.071, 2.141, 13.493], [9.359, 3.74, 12.758], [6.408, 10.296, 11.651], [4.658, 9.516, 14.097], [5.154, 7.994, 15.131], [7.913, 10.398, 12.572]]}, "run_times": ["melt and quench of 2 cells with the learned potential PET-MAD, 64 runs (164 atoms): 2,131 to 5,766 s each on 4 vCPUs (AMD EPYC, Intel Xeon).", "r²SCAN relaxation, 128 runs (164 atoms): 101 to 643 s each on 16 vCPUs (AMD EPYC, Intel Xeon).", "HSE06 single point, 4 runs (164 atoms): 531 to 794 s each on 16 vCPUs (AMD EPYC, Intel Xeon)."]}